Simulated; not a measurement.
{"formula": "Zr2Ir2In", "space_group": "P4/mbm", "property": "electric field gradients and quadrupole couplings", "method": {"name": "r²SCAN", "program": "dft", "known_error": "These runs use's own PAW data, which differ from the ground state's."}, "notes": ["The gradients are for atoms at rest. Vzz is the tensor's principal value of largest size. A coupling is the size of eQVzz/h, for the isotope's tabulated quadrupole moment Q (Stone, IAEA, INDC(NDS)-0833, 2021).", "Spin–orbit coupling is left out, which can move the gradients at and beside Ir and In. In our tests it moved some heavy elements' by next to nothing, and Bi's in Bi₂Se₃ by over half."], "caution": "Some of these results are doubtful; see the notes after them.", "values": {"sites": {"Zr": {"Vzz_1e21_V_per_m2": 9.72, "asymmetry": 0.45, "isotope": "91Zr", "quadrupole_coupling_size_MHz": 41.4, "highest_NQR_line_MHz": 12.0}, "Ir": {"Vzz_1e21_V_per_m2": 12.5, "asymmetry": 0.72, "Vzz_axis": "along c", "isotope": "191Ir", "quadrupole_coupling_size_MHz": 246, "highest_NQR_line_MHz": 133}, "In": {"Vzz_1e21_V_per_m2": 6.54, "asymmetry": 0.0, "isotope": "115In", "quadrupole_coupling_size_MHz": 122, "highest_NQR_line_MHz": 20.3}}}, "structure": {"cell": {"a": 7.703, "c": 3.196}, "sites": [["Zr", "4g", 0.1638, 0.6638, 0], ["Ir", "4h", 0.3672, 0.8672, 0.5], ["In", "2b", 0, 0, 0.5]], "relaxed_in": "r²SCAN", "starting_structure": "a calculated one from the Open Quantum Materials Database"}, "ground_state": {"method": "r²SCAN", "program": "dft", "energy_above_hull_meV_per_atom": 13, "magnetic_order": "none"}, "notes_on_the_results": {"notes": ["By Löwdin's projections in the DFT code, Ir's d orbitals hold 8.05 electrons, and dxy + dx²−y² − (dxz + dyz)/2 − dz² is +0.10, with z along the axis of Vzz. These counts move charge from anions to cations, so they compare only between sites with like neighbours, and to about 0.03 electron. A positive imbalance makes Vzz more positive, but uneven p orbitals, which aren't counted, often outweigh it.", "The gradient at Ir is less sure than the known error says.", "At Zr and In, a coarser mesh of k-points may change the gradient by up to a quarter, or by 0.04 × 10²¹ V/m² where it is small."]}, "run_times": {"this_property": ["r²SCAN single point with electric field gradients (10 atoms, 2,106 k-points): 2.6 min on 4 vCPUs (Intel Xeon).", "r²SCAN single point with electric field gradients on a coarser k-mesh as a check (10 atoms, 980 k-points): 28 s on 4 vCPUs (Intel Xeon).", "r²SCAN single point (10 atoms, 450 k-points): 23 s on 4 vCPUs (AMD EPYC).", "Together these used 14 vCPU-minutes."]}}